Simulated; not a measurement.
{"formula": "Cs2TaNiS4", "space_group": "Fddd", "property": "effective masses", "method": {"name": "r²SCAN+rVV10 without spin–orbit coupling or phonons, as the bare bands' conductivity masses, averaged over each edge's carriers at 300 K", "program": "The DFT code and BoltzTraP2 26.3.1"}, "notes": ["A carrier's mass is the harmonic mean over directions.", "The distance to the next band is the least at one k-point, among the states within 0.1 eV of the edge.", "The moments are held in their order, which a real crystal may have lost at 300 K. Another order, even of nearly the same energy, can halve or double a heavy mass.", "Values are capped at 50 mₑ. A heavier mass is only rough, and the interpolation's noise can make it far too light.", "Coordinates of k are in the reciprocal axes of the conventional cell.", "The remaining notes are on the crystal's structure and ground state.", "r²SCAN's large moments can open a gap in a chalcogenide or pnictide of Fe, Co or Ni that is really a metal, as FeSe is, though a real gap may also be over twice as wide.", "r²SCAN+rVV10 can choose the wrong magnetic order, or give one to a crystal that really has none."], "caution": "Some of these results are doubtful; see the notes after them.", "structure": {"origin_choice": 2, "cell": {"a": 5.574, "b": 14.12, "c": 24.028}, "sites": [["Cs", "16g", 0.125, 0.125, 0.3005], ["Ni", "8a", 0.125, 0.125, 0.125], ["Ta", "8b", 0.125, 0.125, 0.625], ["S", "32h", 0.1235, 0.2806, 0.4259]], "relaxed_in": "r²SCAN+rVV10", "starting_structure": "a calculated one from the Alexandria database"}, "values": {"electron_mass_mₑ": 34, "electron_masses_by_direction_mₑ": {"along a": 28, "along c": 38, "along b": 39}, "electron_density_of_states_mass_mₑ": 15, "effective_density_of_conduction_states_at_300_K_per_cm3": 1.5e+21, "conduction_bottom_at": "near k = (0.4, 1, 0)", "distance_to_the_next_conduction_band_of_its_spin_eV": 1.19, "hole_mass_mₑ": 10, "hole_masses_by_direction_mₑ": {"along a": 4.0, "along b": 22, "along c": "over 50"}, "hole_density_of_states_mass_mₑ": 12, "effective_density_of_valence_states_at_300_K_per_cm3": 1.1e+21, "valence_top_at": "zone-boundary point k = (0.5, 0.5, 0.5)", "distance_to_the_next_valence_band_of_its_spin_eV": 0.06}, "ground_state": {"method": "r²SCAN+rVV10", "program": "dft", "energy_above_hull_meV_per_atom": 9, "magnetic_order": "antiferromagnetic"}, "notes_on_the_results": {"notes": ["The valence band comes within 0.02 eV of its top at a point near k = (0.4, 1, 0) too.", "Holes, whose edge lies at the zone-boundary point k = (0.5, 0.5, 0.5): 4.03 mₑ along a, 22.5 along b and 4900 along c, with a harmonic mean of 10.3. Their band comes within 0.02 eV of that edge at a point near k = (0.4, 1, 0), where the gap counts as direct. Their density-of-states mass, with all bands and valleys, is 12.2 mₑ. At the edge's own wavevector, the next band of its spin lies 0.09 eV lower. Among the states within 0.1 eV of the edge, that vertical distance falls to about 0.06 eV.", "The gap of these bands, 0.70 eV, is well under HSE06's, 2.58, but HSE06 can overstate the gaps of such compounds, so either may be the nearer."], "on_the_method": {"known_error": "We have no test on magnets or on bands as narrow as its electrons' and holes', whose masses depend strongly on the functional, and whose real carriers often hop as small polarons."}}, "run_times": {"this_property": ["r²SCAN+rVV10 single point with band energies, 5 runs (16 atoms, 80 k-points, spin-polarised): from 37 s (bands at 2 k-points) to 2.9 min (bands at 320 k-points) on 16 vCPUs (Intel Xeon), summing to 8.5 min.", "BoltzTraP2, band interpolation and Boltzmann transport (16 atoms, 8 bands, 133 irreducible k-points): 4 s on 4 vCPUs (AMD EPYC).", "Together these used 2.3 vCPU-hours."]}}